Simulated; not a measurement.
{"what": "Decomposition of WI3 in the gas", "formula": "WI3", "about": "The first step by which one uncharged molecule falls into two, in the gas, which competes with atomic layer deposition. Routes of several steps, chains of radicals, reactions between molecules and those on surfaces weren't searched, and any of them can be far faster. The molecule is a precursor, a co-reactant or a possible by-product of a cycle that deposits a conductor, and may never have been made. Formulas show which atoms are joined, and no multiple bonds.", "method": {"program": "The DFT code, in Gaussian basis sets, with all electrons and scalar relativity (X2C), but for the values that are marked as in plane waves.", "search": "The learned potential OrbMol-v2 searched each species' shapes, conformers and spins. It also ranked the breaking of every bond outside a ring, and the usual eliminations, in which an atom or group moves through a ring of up to six to another that then leaves. It sought the saddles of up to six with low products. DFT followed the loss of each ligand from a metal, and what the potential found likeliest of the rest. Retro-ene steps, those that break two bonds of a ring, and most within one alkyl group weren't searched.", "structures": "The lowest few forms of each low spin, and the saddles, were relaxed in PBE0-D3(BJ), which also gave the harmonic vibrations. That used x2c-TZVPPall on C and H, and the energies' basis on other atoms.", "energies": "Single points on those structures, each with a search for lower electronic states, in x2c-TZVPPall (quadruple zeta from K on) with added diffuse functions, and with no counterpoise correction. Open shells are unrestricted, and so is a singlet where that lowers it. Each species has the spin that is lowest in ωB97M-V, which is the main method, and a saddle has the molecule's. ωB97M(2) is a double hybrid, which can fail badly for a partly filled d shell.", "CCSD(T)": "On restricted Hartree–Fock orbitals, in x2c-TZVPPall, plus MP2's change on going to x2c-QZVPPall with added diffuse functions. Hf to Hg instead have cc-pwCVTZ-PP and cc-pwCVQZ-PP, with core potentials. The valence is correlated, with any shells just under it. It isn't extrapolated to a complete basis.", "plane_waves": "Four functionals that are used on metals' surfaces are shown for comparison, and enter no rate. They are PAW single points on the same structures and spins, with 10 Å or more between periodic images, and cutoffs centred on 510 or 570 eV. RPBE has no dispersion, and optB88-vdW is close kin to rev-vdW-DF2, so their agreement shows little.", "thermal_terms": "An ideal gas of rigid rotors with unscaled harmonic vibrations, in one conformer. The entropy of modes under about 100 cm⁻¹ is damped by Grimme's formula. All the methods share these terms, and the spin–orbit shift.", "charges_and_bond_orders": "Intrinsic charges come from the DFT code's own form of intrinsic atomic orbitals, and bond orders are Wiberg–Mayer indices in similar orbitals.", "rates": "A channel with a saddle has transition-state theory's rate, with no tunnelling. One without is a rough ceiling, as no path was calculated: the equilibrium constant, times the rate at which its products would rejoin at every collision of hard spheres 5 Å across. That ceiling and kT/h cap every channel. A barrier to rejoining, a change of spin or the need to line up can make the real rate lower by powers of ten. Each is then slowed to 100 Pa of N2 by Lindemann and Hinshelwood's formula, with strong collisions and harmonic states. They're forward rates alone, and an error of 10 kJ/mol changes one 8-fold at 300 °C. The shared entropies' error can be tenfold too, and isn't in the spread."}, "check_against_measurements": "On 30 measured transition metals' bond enthalpies (nearly all to F, Cl or methyl, and none of them to Zr or Hf), ωB97M-V is off by a mean of 18 kJ/mol (4.8%), and passes the marks that were set beforehand. Those had too few cases like this molecule's fastest channel to check it. Against 5 measured rates of silanes' and aluminium alkyls' eliminations at high pressure, the rates were off by a mean factor of 18.1 in ωB97M-V, 19.8 in PBE0-D3(BJ) and 86.0 in r²SCAN-D4. As free-energy barriers, in ωB97M-V, 8 differences between them of over 0.2 eV (0.68 on average) were 29% off, and 100% had the right sign. So ωB97M-V missed our pass mark (tenfold, with differences under 50% off and 85% right in sign). No transition metal's rate was checked, nor the slowing at low pressure.", "searched": {"starts_of_the_molecule": 42, "channels_ranked_by_the_learned_potential": 2, "saddles_sought": 0, "saddles_that_it_found": 0}, "channels": [{"reaction": "WI3 → WI2 + I", "how": "a ligand leaves the metal", "products_less_the_molecule": {"enthalpy_at_298_K_kJ_per_mol": {"ωB97M-V": 277.6, "PBE0-D3(BJ)": 293.1, "r²SCAN-D4": 295.1, "ωB97M(2)": 299.6, "CCSD(T)": 293.2}, "agreement": "They agree on its sign, and span 22 kJ/mol, or 8% of ωB97M-V's.", "the_same_in_plane_waves": {"rev-vdW-DF2": 308.2, "r²SCAN+rVV10": 298.4, "optB88-vdW": 305.6, "RPBE": 274.1}, "spin–orbit_shift_within_those_kJ_per_mol (self-consistent two-component PBE0's)": -31.7, "PBE0-D3(BJ)_entropy_at_298_K_and_1_bar_J_per_mol_K": 139}, "ceiling_on_the_forward_rate_at_300_°C": {"log10_per_s_in_100_Pa_of_N2": {"ωB97M-V": -12.0, "PBE0-D3(BJ)": -13.3, "r²SCAN-D4": -13.5, "ωB97M(2)": -13.8, "CCSD(T)": -13.3}, "in_ωB97M-V": {"at_high_pressure": {"log10_per_s": -8.3, "Arrhenius_energy_kJ_per_mol": 279, "log10_of_the_prefactor_per_s": 17.1}, "log10_of_the_share_of_10_Pa_of_this_reactant_that_this_step_alone_would_split_at_equilibrium": -6.9}}}], "these_channels_together": {"conditions": "10 Pa of the vapour in 100 Pa of N2. In ωB97M-V at 300 °C the fastest is WI3 → WI2 + I, which has only a ceiling. It's for single molecules, with no oligomer counted.", "fastest_of_them_at_300_°C": "the same in every method", "log10_of_the_ceiling_on_the_forward_rate_per_s": {"100 °C": {"ωB97M-V": -24.7, "PBE0-D3(BJ)": -26.8, "r²SCAN-D4": -27.1, "ωB97M(2)": -27.6, "CCSD(T)": -26.8}, "200 °C": {"ωB97M-V": -17.0, "PBE0-D3(BJ)": -18.6, "r²SCAN-D4": -18.8, "ωB97M(2)": -19.2, "CCSD(T)": -18.6}, "300 °C": {"ωB97M-V": -12.0, "PBE0-D3(BJ)": -13.3, "r²SCAN-D4": -13.5, "ωB97M(2)": -13.8, "CCSD(T)": -13.3}, "400 °C": {"ωB97M-V": -8.6, "PBE0-D3(BJ)": -9.7, "r²SCAN-D4": -9.8, "ωB97M(2)": -10.1, "CCSD(T)": -9.7}}, "spread_across_methods_in_powers_of_ten": {"100 °C": 2.9, "200 °C": 2.3, "300 °C": 1.8, "400 °C": 1.5}, "°C_at_which_the_ceiling_on_the_forward_rate_reaches_0.01_per_s": {"ωB97M-V": 760, "PBE0-D3(BJ)": "over 800", "r²SCAN-D4": "over 800", "ωB97M(2)": "over 800", "CCSD(T)": "over 800"}, "°C_at_which_WI3 → WI2 + I_alone_would_split_1%_of_10_Pa_of_its_reactant_at_equilibrium": {"ωB97M-V": 655, "PBE0-D3(BJ)": 705, "r²SCAN-D4": 715, "ωB97M(2)": 730, "CCSD(T)": 705}}, "species": [{"species": "WI3", "spin_in_ωB97M-V": "quartet", "spins_relaxed_in_DFT": ["doublet", "quartet"], "other_low_spins'_electronic_energies_over_it_kJ_per_mol": {"broken-symmetry doublet": {"ωB97M-V": 58.3, "PBE0-D3(BJ)": 62.9, "r²SCAN-D4": 47.0, "ωB97M(2)": 59.2}}, "in_PBE0-D3(BJ)": {"ligands": [{"ligand": "I", "count": 3, "distances_Å": {"W–I": [2.576]}, "summed_bond_order": 1.07, "intrinsic_charge_e": -0.21}], "centre's_charge_e": {"intrinsic": 0.64, "Bader": 1.15}, "dipole_moment_D": 0.0, "highest_filled_level_eV": -6.36, "orbital_gap_eV": 2.98, "zero_point_energy_kJ_per_mol": 4.7, "entropy_at_298_K_J_per_mol_K": 397, "atoms_Å": "W 0.000 0.000 0.000; I 0.560 1.208 2.205; I -2.448 -0.193 -0.777; I 1.888 -1.016 -1.428"}}, {"species": "WI2", "spin_in_ωB97M-V": "quintet", "spins_relaxed_in_DFT": ["singlet", "triplet", "quintet"], "other_low_spins'_electronic_energies_over_it_kJ_per_mol": {"broken-symmetry triplet": {"ωB97M-V": 52.3, "PBE0-D3(BJ)": 71.8, "r²SCAN-D4": 61.7, "ωB97M(2)": 55.9}}, "in_PBE0-D3(BJ)": {"ligands": [{"ligand": "I", "count": 2, "distances_Å": {"W–I": [2.595]}, "summed_bond_order": 1.02, "intrinsic_charge_e": -0.3}], "centre's_charge_e": {"intrinsic": 0.59, "Bader": 0.88}, "atoms_Å": "W 0.000 0.000 0.000; I 1.803 1.577 0.999; I -1.775 -0.257 -1.876"}}, {"species": "I", "spin_in_ωB97M-V": "doublet"}], "relaxed_again_in_plane_waves": {"method": "From the same search, relaxed in rev-vdW-DF2 with the spin held, and with vibrations by finite differences. Its entropy is harmonic, at 1 bar, with softer modes raised to 50 cm⁻¹.", "species": [{"species": "WI3", "in_rev-vdW-DF2": {"spin": "quartet", "entropy_at_298_K_J_per_mol_K": 412, "wavenumbers_cm⁻¹_(imaginary_as_negative)": "38 45 45 168 229 229"}, "other_low_spins'_electronic_energies_over_it_kJ_per_mol": {"doublet": {"rev-vdW-DF2": 50.0, "r²SCAN+rVV10": 44.6, "optB88-vdW": 48.2, "RPBE": 55.9}}}]}, "run_times": ["search over shapes, conformers and spins, with the learned potential OrbMol-v2, 2 runs (3 to 4 atoms): 21 to 30 s each on 4 vCPUs (AMD EPYC).", "rev-vdW-DF2 relaxations and vibrations in plane waves, in the DFT code (4 atoms): 2,717 s on 8 vCPUs (AMD EPYC).", "single points in four functionals in plane waves, in the DFT code, 5 runs (1 to 4 atoms): 70 to 366 s each on 8 vCPUs (AMD EPYC).", "PBE0-D3(BJ) relaxations and vibrations, in the DFT code (4 atoms): 4,660 s on 8 vCPUs (AMD EPYC).", "single points in four functionals, with PBE0's charges and bond orders, in the DFT code, 2 runs (4 atoms): 168 to 319 s each on 8 vCPUs (AMD EPYC).", "survey of the ways to fall apart, with the learned potential OrbMol-v2 (4 atoms): 22 s on 4 vCPUs (AMD EPYC).", "PBE0 single points without and with spin–orbit coupling, in the DFT code, 3 runs (1 to 4 atoms): 5 to 85 s each on 4 vCPUs (AMD EPYC).", "CCSD(T) in a triple-zeta basis, and MP2 in a quadruple-zeta one, in the DFT code, 2 runs (3 to 4 atoms): 126 to 529 s each on 16 vCPUs (AMD EPYC).", "PBE0-D3(BJ) relaxations and vibrations, in the DFT code, 2 runs (1 to 3 atoms): 8 to 8,317 s each on 4 vCPUs (AMD EPYC).", "single points in four functionals, with PBE0's charges and bond orders, in the DFT code, 3 runs (1 to 3 atoms): 8 to 563 s each on 4 vCPUs (AMD EPYC).", "CCSD(T) in a triple-zeta basis, and MP2 in a quadruple-zeta one, in the DFT code (1 atoms): 5 s on 4 vCPUs (AMD EPYC)."]}